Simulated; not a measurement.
{"reaction": "[Y(H₂O)₈]³⁺ + C₁₀H₁₂N₂O₈⁴⁻ ⇌ [Y(C₁₀H₁₂N₂O₈)(H₂O)₂]⁻ + 6 H₂O", "what": "Binding of C₁₀H₁₂N₂O₈⁴⁻, to give Y(III) with 1 × ethylenediaminetetraacetate, at a net charge of −1", "ligand": {"name": "ethylenediaminetetraacetate", "as_a_neutral_molecule": "C₁₀H₁₆N₂O₈", "SMILES_without_its_movable_protons,_and_with_its_donors_numbered": "[O-:3]C(=[O:7])C[N:1](CC([O-:4])=[O:8])CC[N:2](CC([O-:5])=[O:9])CC([O-:6])=[O:10]"}, "about": "An equilibrium in water at 25 °C and infinite dilution, of the sort that decides what wet etches, cleans and polishes dissolve and keep in solution. A complex here has one central atom, and is given in its lowest form found, with whatever number of bound waters that has. Ions and ligands are crossed to fill series, so many of these species would really precipitate, polymerise or react further, or form too slowly to be seen, and none of that is considered.", "series": ["Binding of C₁₀H₁₂N₂O₈⁴⁻, to give M(III) with 1 × ethylenediaminetetraacetate, at a net charge of −1", "Binding of L, with a charge of −4, to give Y(III) with 1 × L, at a net charge of −1", "Binding of C₁₀H₁₂N₂O₈⁴⁻, to give Y(III) with n × ethylenediaminetetraacetate, at a net charge of +3 − 4n"], "method": {"solvent": "There are two models of the water, both inside a continuum. The fuller one gives each solute 12 explicit outer waters, beyond any that are bound to its centre. The other has no outer waters. The continuum has no hydrogen bonds, and hydrates small or highly charged ions too weakly, so without outer waters a reaction that neutralises charge is often too favourable by many powers of ten.", "structures": "The learned potential OrbMol-v2, with a cheap continuum and corrections from DFT, searched the number of bound waters, the donors, the protons' places, the shape and the conformation. The lowest forms were then relaxed in B3LYP-D4 by PySCF, in C-PCM water with SMD's radii, with def2-SVP on H to F, def2-TZVP on heavier atoms (less the main groups' f functions), and diffuse functions on N, chalcogens and halogens. They were ranked by their free energy in ωB97M-V, the main method, less 8 kJ/mol for each bound water, which is our estimate of its gain from outer waters. The lowest was given outer waters, as were any close second and any likely form with one or two more bound waters, which may last only among outer ones. The lowest of those was then taken, by that method and the potential's vibrations, or by DFT's own where those were in doubt. It's used in every method. The model with no outer waters uses the form from which that cluster was begun, which needn't be its own lowest. Except under its clusters, a species is described below as it is with no outer waters.", "outer_waters": "The learned potential searched about 250 arrangements of the outer waters on that form, and B3LYP-D4 relaxed the whole of the likeliest cluster in which the solute keeps its protons and ligands. Its vibrations are from one-sided differences of DFT's forces, less the potential's estimate of their anharmonic error. A solute X has the chemical potential of X(H₂O)₁₂, less that of (H₂O)₁₂ at a twelfth of the liquid's concentration. One minimum so stands for the liquid's many arrangements. Bound waters may come off as it relaxes, which leaves more than 12 outer ones, and those further ones are subtracted at water's own chemical potential. The solute's conformation isn't searched again among the waters, so it may keep an inner hydrogen bond that they would really open. A free ligand, or an ion with only water's ligands, usually has the mean of two or three independent searches. Any CCSD(T) value with outer waters is ωB97M-V's, plus what CCSD(T) changes in the reaction without them, in which each proton is for this counted as H₃O⁺ less H₂O. There is none if a species has another form among the waters.", "free_energies": "All methods share the terms for nuclear motion: a rigid rotor with B3LYP-D4's unscaled harmonic vibrations, from differences of its forces, with Grimme's free-rotor entropy for modes under about 100 cm⁻¹. Small imaginary wavenumbers, which waters' nearly free turns often give, count as real. The terms include the spin's multiplicity and the symmetry number, which for a complex and its clusters is that of its donors on the nearest ideal polyhedron, halved if it's chiral and its ligand isn't. A linear complex has the whole molecule's, if that is larger. Other forms, conformers and orbital degeneracy aren't counted. Solutes are at 1 mol/L, and water is the pure liquid.", "energies": "Final energies are single points by PySCF, in the def2-TZVPD basis with density fitting, in SMD's continuum of water at 25 °C, with SMD18's radii for Br and I and at least 2 Å for each metal. Elements past Kr have def2's scalar-relativistic core potentials, and there is no other relativity, no spin–orbit coupling and no counterpoise correction. The second continuum is C-PCM, with 1.2 times the van der Waals radii (1.32 Å for H, and at least 2.4 Å for metals) and no surface tensions. The values in a vacuum are on the same structures. There most ions with two or more negative charges don't bind their last electrons, which only the basis holds in.", "water": "With outer waters, a water molecule's chemical potential is the step from (H₂O)₁₂ to (H₂O)₁₃, by the means of about 16 searches of each. Without them, it's that of one molecule in the continuum, at 55.34 mol/L.", "properties": "Charges, spins and Wiberg's bond orders are of ωB97M-V's orbitals in SMD, in intrinsic atomic orbitals that are built on the free atoms' Hartree–Fock orbitals. The frontier levels are that calculation's too, where the lowest empty one is often a diffuse state, and the dipole is about the centre of mass.", "tests": "Of 464 species that were searched again with twice the starts, 13 came out over 14 kJ/mol lower with outer waters, which is 2.5 powers of ten in a constant, and 13 as much higher. The largest fall was 25 kJ/mol. Of 925 searches of outer waters on ions that had several, 1 ended over 25 kJ/mol above their middle one, or the lower of two. Such a stray is left out, but wouldn't be noticed in a complex with a ligand, which nearly always has only one. In 189 reactions with no outer waters, ωB97M-V/def2-QZVPPD was 2.9 kJ/mol from the main method on average (4.2% of their free energies' mean size). In 189 reactions with no outer waters, ωB97M-V by Psi4 was 0.9 kJ/mol from the main method on average (1.3% of their free energies' mean size).", "runs": "The runs below include those on rival forms, whose warnings needn't apply to the forms that are used."}, "results": [{"model": "with 12 outer waters", "equation": "[Y(H₂O)₈]³⁺ + C₁₀H₁₂N₂O₈⁴⁻ ⇌ [Y(C₁₀H₁₂N₂O₈)(H₂O)₂]⁻ + 6 H₂O", "known_error": "Against 553 binding constants that were measured, or follow from measured constants, ωB97M-V's values with 12 outer waters were 2.5 powers of ten off on average (50% of their mean size), with a mean error of +1.8. The other methods' average misses were: PBE0-D3(BJ) 3.3, r²SCAN-D4 2.9, CCSD(T) 2.5 (on 131). Between like-charged cases that differ only in the ion or the ligand, the 2741 changes were off by 67% of their measured mean size, and 92% of the 1754 of a power of ten or more had the right sign. Within one oxidation state, the 2708 changes were off by 67% of their measured mean size, and 92% of the 1736 of a power of ten or more had the right sign. The check of ωB97M-V, whose marks were 2 powers of ten, 50% and 85%, was missed. For the 80 with a ligand that we class, like this one, as binding by three or more donors, the mean error was +6.2, with a standard deviation of 4.0. For the 6 with this case's charges, the mean error was +11.4, with a standard deviation of 2.8. For the 5 with this ion, the mean error was +0.7, with a standard deviation of 1.1. For the 21 with this ligand, the mean error was +11.7, with a standard deviation of 2.4.", "scatter": "Independent searches of one solute's outer waters scatter by about 6 kJ/mol, which here is a standard deviation of about 1.4 in the value.", "log₁₀ K of binding": {"ωB97M-V": 35.0, "PBE0-D3(BJ)": 38.7, "r²SCAN-D4": 37.0}, "agreement": "The 3 methods agree in sign, and span 3.7, or 11% of ωB97M-V's value. They share the structures and the model of the water, whose errors aren't in that spread."}, {"model": "with no outer waters", "equation": "[Y(H₂O)₈]³⁺ + C₁₀H₁₂N₂O₈⁴⁻ ⇌ [Y(C₁₀H₁₂N₂O₈)(H₂O)₂]⁻ + 6 H₂O", "known_error": "Against 553 binding constants that were measured, or follow from measured constants, ωB97M-V's values with no outer waters were 9.3 powers of ten off on average (185% of their mean size), with a mean error of +9.3. The other methods' average misses were: PBE0-D3(BJ) 10.0, r²SCAN-D4 10.1, LC-ωPBE-D3(BJ) 10.4, CCSD(T) 9.1 (on 188). Between like-charged cases that differ only in the ion or the ligand, the 2741 changes were off by 121% of their measured mean size, and 93% of the 1754 of a power of ten or more had the right sign. Within one oxidation state, the 2708 changes were off by 120% of their measured mean size, and 93% of the 1736 of a power of ten or more had the right sign. The check of ωB97M-V, whose marks were 2 powers of ten, 50% and 85%, was missed. For the 80 with a ligand that we class, like this one, as binding by three or more donors, the mean error was +16.8, with a standard deviation of 9.9. For the 6 with this case's charges, the mean error was +37.6, with a standard deviation of 11.6. For the 5 with this ion, the mean error was +8.9, with a standard deviation of 4.3. For the 21 with this ligand, the mean error was +27.0, with a standard deviation of 9.8.", "log₁₀ K of binding": {"ωB97M-V": 49.2, "PBE0-D3(BJ)": 49.9, "r²SCAN-D4": 47.7, "LC-ωPBE-D3(BJ)": 52.4}, "agreement": "The 4 methods agree in sign, and span 4.7, or 10% of ωB97M-V's value. They share the structures and the model of the water, whose errors aren't in that spread.", "in_another_continuum": {"ωB97M-V in C-PCM": 68.6}}], "free_energy's_parts_kJ_per_mol": {"ωB97M-V energy in a vacuum": -3844.3, "ωB97M-V SMD solvation": 3651.8, "B3LYP-D4 nuclear motion, with spin and symmetry": -88.4, "total with no outer waters": -280.9, "ωB97M-V change to the model with outer waters": 81.0, "total with 12 outer waters": -199.9}, "species": [{"species": "[Y(H₂O)₈]³⁺", "spin": "singlet", "coordination_number": 8, "shape": "square antiprismatic", "bonds_to_the_centre": [{"donor": "H₂O", "B3LYP-D4_lengths_Å": [2.389, 2.391, 2.397, 2.399, 2.399, 2.401, 2.405, 2.406], "ωB97M-V_bond_orders": [0.32, 0.32, 0.32, 0.32, 0.32, 0.32, 0.31, 0.31]}], "ωB97M-V_charges_e": {"Y": 1.52, "H₂O, on average": 0.18}, "most_positive_proton": {"on": "O", "ωB97M-V_charge_e": 0.436, "B3LYP-D4_bond_length_Å": 0.971}, "ωB97M-V_levels_eV": {"highest filled": -12.444, "lowest empty": 0.208}, "ωB97M-V_dipole_D": 4.04, "ωB97M-V_SMD_solvation_energy_kJ_per_mol": -1834.4, "B3LYP-D4_zero_point_energy_kJ_per_mol": 503.0, "symmetry_number": 8, "searched": {"relaxations by the learned potential": 264, "constitutions ranked by DFT": 12, "forms that DFT began to relax": 6}, "other_forms": [{"form": "[Y(H₂O)₉]³⁺", "spin": "singlet", "shape": "tricapped trigonal prismatic", "donors": {"H₂O": 9}, "free_energy_above_it_with_no_outer_waters_kJ_per_mol": {"ωB97M-V": 13.3, "PBE0-D3(BJ)": 19.5, "r²SCAN-D4": 11.7, "LC-ωPBE-D3(BJ)": 20.9}}], "forms_compared_with_outer_waters": {"about": "Each is from its own search, and as DFT left it. Their free energies are by ωB97M-V and the learned potential's vibrations, and are unsure by about 10 kJ/mol. ", "forms": [{"form": "[Y(H₂O)₈]³⁺", "spin": "singlet", "shape": "square antiprismatic", "donors": {"H₂O": 8}, "free_energy_kJ_per_mol": 0}, {"form": "[Y(H₂O)₉]³⁺", "spin": "singlet", "shape": "tricapped trigonal prismatic", "donors": {"H₂O": 9}, "free_energy_kJ_per_mol": 8}]}, "its_clusters_with_outer_waters": [{"hydrogen_bonds_given_to_the_outer_waters": 13, "hydrogen_bonds_taken_from_them": 3, "ωB97M-V_charge_on_them_e": 0.74, "B3LYP-D4_bonds_to_the_centre_Å": {"H₂O": [2.378, 2.38, 2.394, 2.396, 2.405, 2.412, 2.413, 2.464]}, "ωB97M-V_chemical_potential_less_that_with_no_outer_waters_kJ_per_mol": -17.4}, {"hydrogen_bonds_given_to_the_outer_waters": 15, "hydrogen_bonds_taken_from_them": 4, "ωB97M-V_charge_on_them_e": 0.79, "B3LYP-D4_bonds_to_the_centre_Å": {"H₂O": [2.383, 2.395, 2.408, 2.412, 2.413, 2.431, 2.438, 2.44]}, "ωB97M-V_chemical_potential_less_that_with_no_outer_waters_kJ_per_mol": -18.0}]}, {"species": "C₁₀H₁₂N₂O₈⁴⁻", "spin": "singlet", "ωB97M-V_most_negative_donor's_charge_e": -0.8, "ωB97M-V_levels_eV": {"highest filled": -7.867, "lowest empty": 1.064}, "ωB97M-V_dipole_D": 9.21, "ωB97M-V_SMD_solvation_energy_kJ_per_mol": -2376.1, "B3LYP-D4_zero_point_energy_kJ_per_mol": 605.6, "symmetry_number": 1, "searched": {"relaxations by the learned potential": 352, "constitutions ranked by DFT": 1, "forms that DFT began to relax": 5}, "its_clusters_with_outer_waters": [{"hydrogen_bonds_given_to_the_outer_waters": 0, "hydrogen_bonds_taken_from_them": 13, "ωB97M-V_charge_on_them_e": -1.1, "ωB97M-V_chemical_potential_less_that_with_no_outer_waters_kJ_per_mol": -44.9}, {"hydrogen_bonds_given_to_the_outer_waters": 0, "hydrogen_bonds_taken_from_them": 13, "ωB97M-V_charge_on_them_e": -1.1, "ωB97M-V_chemical_potential_less_that_with_no_outer_waters_kJ_per_mol": -43.7}, {"hydrogen_bonds_given_to_the_outer_waters": 0, "hydrogen_bonds_taken_from_them": 13, "ωB97M-V_charge_on_them_e": -1.13, "ωB97M-V_chemical_potential_less_that_with_no_outer_waters_kJ_per_mol": -47.0}]}, {"species": "[Y(C₁₀H₁₂N₂O₈)(H₂O)₂]⁻", "spin": "singlet", "coordination_number": 8, "shape": "dodecahedral", "bonds_to_the_centre": [{"donor": "carboxyl O of C₁₀H₁₂N₂O₈", "B3LYP-D4_lengths_Å": [2.293, 2.293, 2.324, 2.326], "ωB97M-V_bond_orders": [0.41, 0.41, 0.39, 0.39]}, {"donor": "amine N of C₁₀H₁₂N₂O₈", "B3LYP-D4_lengths_Å": [2.594, 2.595], "ωB97M-V_bond_orders": [0.24, 0.24]}, {"donor": "H₂O", "B3LYP-D4_lengths_Å": [2.454, 2.46], "ωB97M-V_bond_orders": [0.28, 0.28]}], "ωB97M-V_charges_e": {"Y": 1.31, "C₁₀H₁₂N₂O₈": -2.64, "H₂O, on average": 0.16}, "most_positive_proton": {"on": "O", "ωB97M-V_charge_e": 0.429, "B3LYP-D4_bond_length_Å": 0.971}, "ωB97M-V_levels_eV": {"highest filled": -9.671, "lowest empty": 0.678}, "ωB97M-V_dipole_D": 0.55, "ωB97M-V_SMD_solvation_energy_kJ_per_mol": -373.9, "B3LYP-D4_zero_point_energy_kJ_per_mol": 748.5, "symmetry_number": 1.0, "searched": {"relaxations by the learned potential": 396, "constitutions ranked by DFT": 32, "forms that DFT began to relax": 9}, "other_forms": [{"form": "[Y(C₁₀H₁₂N₂O₈)(H₂O)]⁻", "spin": "singlet", "shape": "pentagonal bipyramidal", "donors": {"carboxyl O of C₁₀H₁₂N₂O₈": 4, "amine N of C₁₀H₁₂N₂O₈": 2, "H₂O": 1}, "free_energy_above_it_with_no_outer_waters_kJ_per_mol": {"ωB97M-V": 12.0, "PBE0-D3(BJ)": 5.1, "r²SCAN-D4": 11.6, "LC-ωPBE-D3(BJ)": 5.6}}], "B3LYP-D4_harmonic_wavenumbers_cm⁻¹": "38 48 58 60 61 73 88 99 102 113 123 125 130 134 137 146 177 185 195 220 226 242 248 268 272 277 279 332 336 353 364 371 379 428 444 450 454 459 487 509 553 566 597 607 632 670 718 723 739 744 851 877 939 941 944 944 976 988 992 1000 1014 1040 1083 1128 1132 1137 1192 1237 1267 1277 1280 1314 1327 1336 1347 1349 1354 1388 1403 1404 1406 1410 1417 1434 1438 1444 1450 1470 1476 1570 1572 1615 1615 1620 1630 3020 3028 3040 3041 3045 3046 3103 3104 3108 3109 3116 3131 3754 3757 3830 3833", "B3LYP-D4_atoms_Å": "Y 0.000 0.000 0.000; O -0.336 0.340 2.243; C -1.012 1.297 2.756; O -1.183 1.463 3.977; C -1.701 2.247 1.778; N -1.064 2.324 0.447; C -2.080 2.532 -0.596; C -2.825 1.240 -0.944; O -2.212 0.143 -0.697; O -3.946 1.320 -1.479; C -0.019 3.371 0.405; C 1.255 2.949 1.117; N 1.857 1.734 0.523; C 2.529 2.033 -0.757; C 1.629 1.922 -1.988; O 0.619 1.144 -1.889; O 1.948 2.536 -3.021; C 2.793 1.085 1.454; C 3.000 -0.396 1.123; O 2.060 -0.971 0.473; O 4.030 -0.964 1.530; H -1.799 3.247 2.232; H -2.721 1.846 1.665; H -1.579 2.852 -1.522; H -2.802 3.320 -0.324; H 0.191 3.602 -0.647; H -0.390 4.305 0.865; H 1.052 2.747 2.176; H 1.972 3.789 1.087; H 3.009 3.025 -0.734; H 3.329 1.295 -0.925; H 2.364 1.114 2.467; H 3.767 1.601 1.495; O 0.061 -1.687 -1.781; O -0.807 -2.142 0.903; H 0.217 -1.287 -2.651; H -0.731 -2.238 -1.892; H -0.305 -2.940 0.671; H -0.843 -2.134 1.873", "its_clusters_with_outer_waters": [{"hydrogen_bonds_given_to_the_outer_waters": 4, "hydrogen_bonds_taken_from_them": 10, "ωB97M-V_charge_on_them_e": -0.29, "B3LYP-D4_bonds_to_the_centre_Å": {"carboxyl O of C₁₀H₁₂N₂O₈": [2.307, 2.313, 2.328, 2.332], "amine N of C₁₀H₁₂N₂O₈": [2.608, 2.634], "H₂O": [2.409, 2.425]}, "ωB97M-V_chemical_potential_less_that_with_no_outer_waters_kJ_per_mol": -36.1}], "the_first_cluster's_B3LYP-D4_atoms_Å": "Y 0.000 0.000 0.000; O -0.047 0.308 2.292; C -0.808 1.136 2.898; O -0.950 1.190 4.136; C -1.650 2.068 2.034; N -1.125 2.284 0.674; C -2.224 2.527 -0.269; C -2.863 1.233 -0.752; O -2.270 0.146 -0.499; O -3.923 1.308 -1.431; C -0.133 3.383 0.634; C 1.236 2.967 1.140; N 1.816 1.833 0.380; C 2.248 2.251 -0.969; C 1.124 2.252 -2.003; O 0.222 1.358 -1.852; O 1.158 3.066 -2.944; C 2.940 1.238 1.120; C 3.132 -0.249 0.841; O 2.134 -0.876 0.343; O 4.209 -0.785 1.167; H -1.805 3.024 2.562; H -2.632 1.576 1.966; H -1.829 3.018 -1.169; H -3.000 3.194 0.144; H -0.063 3.743 -0.400; H -0.482 4.240 1.237; H 1.179 2.671 2.194; H 1.908 3.843 1.091; H 2.740 3.237 -0.944; H 2.985 1.525 -1.347; H 2.731 1.302 2.198; H 3.887 1.775 0.944; O 0.256 -1.591 -1.791; O -0.897 -2.125 0.747; H 0.587 -1.355 -2.691; H -0.563 -2.123 -1.933; H -0.155 -2.772 0.795; H -1.365 -2.163 1.624; O -3.778 3.566 -3.261; H -3.850 2.805 -2.653; H -2.859 3.521 -3.607; O -0.708 -1.352 5.172; H -0.828 -0.403 4.927; H 0.212 -1.514 4.862; O -3.564 -0.853 -3.084; H -3.865 -0.123 -2.487; H -4.298 -1.021 -3.693; O 0.976 -0.932 -4.361; H 0.115 -0.451 -4.432; H 0.894 -1.695 -4.952; O -1.296 0.528 -4.005; H -2.092 0.021 -3.729; H -0.855 0.819 -3.172; O -2.162 -2.892 -1.742; H -2.046 -2.651 -0.801; H -2.735 -2.193 -2.131; O 3.462 -2.998 2.708; H 3.866 -2.304 2.139; H 2.813 -3.420 2.108; O 1.752 -1.119 3.942; H 1.221 -0.660 3.256; H 2.306 -1.787 3.479; O -1.220 3.271 -4.425; H -1.385 2.305 -4.490; H -0.395 3.299 -3.886; O -2.232 -2.228 3.080; H -1.683 -1.973 3.868; H -2.566 -3.115 3.277; O -5.994 2.949 -0.528; H -6.624 2.334 -0.126; H -5.255 2.379 -0.837; O 1.506 -3.492 0.733; H 1.854 -2.603 0.471; H 1.671 -4.072 -0.026"}], "run_times": ["a search by a learned potential (OrbMol-v2, with a cheap continuum), with single points by B3LYP-D4 in C-PCM water in PySCF, 2 runs (3 to 31 atoms): 18 to 387 s each on 8 vCPUs (AMD EPYC).", "relaxation of the likeliest forms by B3LYP-D4 in C-PCM water, in PySCF (28 atoms): 905 s on 8 vCPUs (AMD EPYC).", "a search by a learned potential (OrbMol-v2, with a cheap continuum), with single points and forces by B3LYP-D4 in C-PCM water in PySCF (31 atoms): 241 s on 8 vCPUs (Intel Xeon).", "relaxation of the likeliest forms by B3LYP-D4 in C-PCM water, in PySCF (3 atoms): 17 s on 4 vCPUs (AMD EPYC).", "vibrations by B3LYP-D4 in C-PCM water, in PySCF (3 atoms): 5 s on 4 vCPUs (AMD EPYC).", "def2-TZVPD single points in PySCF, in four functionals in SMD water, and in ωB97M-V also in C-PCM and a vacuum, 5 runs (3 to 28 atoms): 11 to 1,297 s each on 4 vCPUs (AMD EPYC, Intel Xeon).", "vibrations by B3LYP-D4 in C-PCM water, in PySCF, 2 runs (25 to 28 atoms): 688 to 705 s each on 16 vCPUs (AMD EPYC).", "a search of outer waters by a learned potential (OrbMol-v2, with a cheap continuum), 8 runs (61 to 75 atoms): 660 to 1,937 s each on 32 vCPUs (AMD EPYC, Intel Xeon).", "relaxation with outer waters by B3LYP-D4 in C-PCM water, in PySCF, 4 runs (61 to 64 atoms): 831 to 1,132 s each on 16 vCPUs (AMD EPYC).", "def2-TZVPD single points in PySCF, in three functionals in SMD water, 4 runs (61 to 64 atoms): 962 to 1,363 s each on 32 vCPUs (AMD EPYC, Intel Xeon).", "vibrations with outer waters by B3LYP-D4 in C-PCM water, in PySCF, 28 runs (61 to 75 atoms): 1,854 to 4,450 s each on 32 vCPUs (AMD EPYC, Intel Xeon).", "a search by a learned potential (OrbMol-v2, with a cheap continuum), with single points by B3LYP-D4 in C-PCM water in PySCF (32 atoms): 749 s on 16 vCPUs (AMD EPYC).", "relaxation of the likeliest forms by B3LYP-D4 in C-PCM water, in PySCF, 2 runs (32 to 42 atoms): 1,535 to 2,346 s each on 16 vCPUs (AMD EPYC).", "def2-TZVPD single points in PySCF, in four functionals in SMD water, and in ωB97M-V also in C-PCM and a vacuum, 4 runs (32 atoms): 1,135 to 1,642 s each on 8 vCPUs (AMD EPYC).", "vibrations by B3LYP-D4 in C-PCM water, in PySCF, 4 runs (32 to 39 atoms): 958 to 2,166 s each on 32 vCPUs (AMD EPYC).", "relaxation with outer waters by B3LYP-D4 in C-PCM water, in PySCF, 4 runs (68 to 75 atoms): 1,056 to 1,606 s each on 32 vCPUs (AMD EPYC, Intel Xeon).", "def2-TZVPD single points in PySCF, in three functionals in SMD water, 4 runs (68 to 75 atoms): 1,332 to 1,561 s each on 60 vCPUs (Intel Xeon).", "a search by a learned potential (OrbMol-v2, with a cheap continuum), with single points and forces by B3LYP-D4 in C-PCM water in PySCF (51 atoms): 3,435 s on 16 vCPUs (AMD EPYC).", "def2-TZVPD single points in PySCF, in four functionals in SMD water, and in ωB97M-V also in C-PCM and a vacuum, 4 runs (36 to 42 atoms): 1,303 to 1,527 s each on 16 vCPUs (AMD EPYC, Intel Xeon).", "a search for forms with more bound waters by a learned potential (OrbMol-v2, with a cheap continuum), with single points by B3LYP-D4 in C-PCM water in PySCF (42 atoms): 223 s on 16 vCPUs (AMD EPYC)."]}